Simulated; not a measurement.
{"formula": "La2SiO5", "space_group": "P2_1/c", "property": "Seebeck coefficient against doping and temperature", "of": {"carriers": "holes"}, "method": {"name": "Boltzmann equation at a constant relaxation time, on HSE06's bands with spin–orbit coupling, as our own script fitted them to its levels and r²SCAN's", "program": "The DFT code and BoltzTraP2 26.3.1", "known_error": "In our only tests with gaps over 1 eV in r²SCAN, on three oxides and TiCoSb, whose gaps reach 2.2 eV, it fell short of all 14 measured coefficients, typically by a third."}, "notes": ["BoltzTraP2 interpolated the bands from 149 k-points that symmetry leaves distinct, and misses further points near the edges by about 2 meV.", "Each mass is that of one parabolic band with as many holes and the same conductivity or Seebeck coefficient.", "While one sign of carrier conducts, the coefficient depends on how the relaxation time changes with energy, and not on its length. The second set of values has scattering in proportion to the density of states, which in doped crystals missed measurements by more, nearly always falling short, and sometimes had the wrong sign.", "Doping only moves the Fermi level in the static crystal's bands, which is crude at 10²¹ per cm³. Phonon drag and polarons are left out, and whether the crystal can be so doped or so heated isn't calculated.", "The remaining notes are on the crystal's structure and ground state.", "A crystal with this formula and space group has been made, but this one began from another, predicted structure, and needn't have the same arrangement of atoms.", "The gap in r²SCAN is typically 20 to 30% too narrow, by our tests."], "caution": "Some of these results are doubtful; see the notes after them.", "values": {"net_doping_per_cm3": [1e+18, 1e+19, 1e+20, 1e+21], "seebeck_coefficient_microvolt_per_K": {"300 K": [790, 592, 394, 198], "600 K": [840, 641, 443, 243], "900 K": [863, 664, 466, 266]}, "seebeck_coefficient_with_scattering_by_density_of_states_microvolt_per_K": {"300 K": [754, 556, 359, 170], "600 K": [824, 625, 427, 230], "900 K": [854, 656, 457, 258]}, "seebeck_coefficient_by_axis_microvolt_per_K": {"best conducting": {"300 K": [790, 591, 393, 197], "600 K": [834, 636, 437, 237], "900 K": [853, 655, 456, 256]}, "second": {"300 K": [802, 604, 407, 219], "600 K": [886, 687, 489, 292], "900 K": [917, 719, 521, 322]}, "third": {"300 K": [788, 590, 392, 201], "600 K": [883, 685, 487, 293], "900 K": [933, 734, 536, 339]}}, "conductivity_over_relaxation_time_1e18_per_ohm_m_s": {"300 K": [0.0036, 0.036, 0.36, 3.5], "600 K": [0.0029, 0.029, 0.28, 2.7], "900 K": [0.0023, 0.023, 0.22, 2.2]}, "conductivity_over_relaxation_time_by_axis_1e18_per_ohm_m_s": {"best conducting": {"300 K": [0.01, 0.1, 0.99, 9.6], "600 K": [0.0077, 0.077, 0.76, 7.3], "900 K": [0.0059, 0.059, 0.58, 5.6]}, "second": {"300 K": [0.00048, 0.0048, 0.048, 0.46], "600 K": [0.00048, 0.0048, 0.048, 0.48], "900 K": [0.00048, 0.0048, 0.048, 0.48]}, "third": {"300 K": [0.00045, 0.0045, 0.045, 0.43], "600 K": [0.00041, 0.0041, 0.041, 0.4], "900 K": [0.00042, 0.0043, 0.043, 0.43]}}, "fermi_level_below_the_valence_band_top_eV": {"300 K": [-0.18, -0.12, -0.06, 0.01], "600 K": [-0.41, -0.29, -0.17, -0.04], "900 K": [-0.65, -0.48, -0.3, -0.11]}, "conductivity_mass_in_electron_masses": {"300 K": [7.7, 7.7, 7.8, 8.1], "600 K": [9.9, 9.9, 9.9, 10], "900 K": [12, 12, 13, 13]}, "seebeck_mass_in_electron_masses": {"300 K": [9.9, 9.9, 9.9, 9.5], "600 K": [7.3, 7.3, 7.3, 6.9], "900 K": [5.8, 5.8, 5.8, 5.6]}, "highest_power_factor_over_relaxation_time_1e10_W_per_m_K2_s": {"300 K": 14, "600 K": 16, "900 K": 15}, "doping_at_that_power_factor_per_cm3": {"300 K": 1e+21, "600 K": 1e+21, "900 K": 1e+21}, "seebeck_coefficient_at_that_power_factor_microvolt_per_K": {"300 K": 198, "600 K": 243, "900 K": 266}, "gap_of_these_bands_eV": 6.08}, "structure": {"cell": {"a": 4.28, "b": 10.501, "c": 10.494, "beta": 90.72}, "sites": [["La", "4e", 0.2398, 0.0626, 0.139], ["La", "4e", 0.2447, 0.7081, 0.0787], ["Si", "4e", 0.3325, 0.1359, 0.7004], ["O", "4e", 0.2322, 0.2476, 0.2987], ["O", "4e", 0.2336, 0.5137, 0.2216], ["O", "4e", 0.2471, 0.5973, 0.4821], ["O", "4e", 0.2617, 0.1863, 0.5557], ["O", "4e", 0.2928, 0.6339, 0.7675]], "relaxed_in": "r²SCAN", "starting_structure": "a calculated one from the Alexandria database"}, "ground_state": {"method": "r²SCAN", "program": "dft", "energy_above_hull_meV_per_atom": 66, "magnetic_order": "none"}, "notes_on_the_results": {"notes": ["The holes are so heavy that they may hop rather than move in bands, which the calculation assumes.", "The bands are r²SCAN's, corrected by a fit to HSE06's own levels at 48 k-points. Near the edges the fit misses a point that is left out of it by about 14 meV, on average.", "The bands have a gap of 6.08 eV, against a gap of 4.98 eV in r²SCAN with spin–orbit coupling. HSE06 places f bands only roughly, so these results would be unreliable if the narrow f bands of La lay near a band edge, which this calculation doesn't tell.", "Within 0.3 eV of their top, the valence bands have maxima at the zone-boundary point k = (0.5, 0, 0) (one valley), at the zone-boundary point k = (0.5, 0, −0.5) (one valley, 0.01 eV lower), at the zone-boundary point k = (0.5, 0.5, −0.5) (one valley, shared by 2 bands, 0.03 eV lower), at Γ (one valley, 0.06 eV lower) and further off at other points. Here k is in the reciprocal axes of the conventional cell. Near the conduction band's bottom the fit misses one of HSE06's own levels by 33 meV. Valleys with a barrier of under 15 meV between them count as one.", "The values without an axis are for grains of all orientations side by side. In so low a symmetry the axes are the conductivity's principal ones, which are found anew at each doping and temperature. It can conduct under 5% as well along the second and along the third as it does at best, so the coefficient there is of little use.", "The highest power factor is sought among the dopings of 10¹⁷ to 10²¹ per cm³ that give the coefficient the carriers' own sign, and leave the Fermi level within 0.5 eV of the gap. At 300, 600 and 900 K it is still rising at one of those limits.", "The remaining notes are on the crystal's structure and ground state.", "The crystal lies 66 meV per atom above another structure of this formula, one from the Materials Project in space group P2_1/c too but with its atoms arranged differently."]}, "run_times": {"this_property": ["r²SCAN+SOC single point with band energies, 7 runs (32 atoms, 24 k-points): from 20 s (bands at 6 k-points) to 99 s (bands at 40 k-points) on 16 vCPUs (Intel Xeon), summing to 7.7 min.", "Gaussian-process model of a hybrid's correction to the bands, 4 runs: 1 to 2 s each on 4 vCPUs (AMD EPYC), summing to 6 s.", "HSE06+SOC single point with band energies, 6 runs (32 atoms, 8 k-points, light settings): from 2.0 min (bands at 6 k-points) to 5.2 min (bands at 9 k-points) on 32 vCPUs (Intel Xeon), summing to 20 min.", "BoltzTraP2, band interpolation and Boltzmann transport (32 atoms, 34 bands, 149 irreducible k-points): 7 s on 4 vCPUs (AMD EPYC).", "BoltzTraP2, band interpolation and search for valleys (32 atoms, 34 bands, 149 irreducible k-points): 2 s on 4 vCPUs (AMD EPYC).", "Together these used 13 vCPU-hours."]}}